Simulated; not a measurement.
{"material": "monolayer WSe₂ on Ru(11-20)", "family": "contacts to monolayer semiconductors", "design": {"channel": "WSe2", "contact": "Ru", "face": "(11-20)"}, "system": "monolayer WSe₂ on Ru(11-20)", "channel": "WSe₂", "contact": "Ru", "contact_structure": "hcp", "contact_face": "(11-20)", "method": "One unstrained sheet on a slab of the contact, relaxed in r²SCAN+rVV10 by our DFT code, with 0.1 eV of Gaussian smearing, from a structure that the learned potential PET-MAD had chosen and relaxed. The free sheet's HSE06 band edges, with spin–orbit shifts from r²SCAN in VASP, are placed by the electrostatic potential at the sheet's innermost atoms. The values are the cells' weighted mean.", "check_against_measurements": {"summary": "Against published spectra of 18 monolayers on clean conductors (such as those of Bruix et al.), hole barriers were 0.20 eV off (root mean square, and 0.64 at worst), and the change from one channel to another 0.13 eV off, while three monolayer transistors' electron barriers (Xing et al. and Liu et al.) were 0.16 to 0.63 eV under the calculated ones. The change from one contact to another is much less sure: in those spectra it was 0.23 eV off, no better than predicting no change (0.20), and in devices, mostly of thicker flakes that were calculated as one sheet, it was 0.34 eV off against 0.42, a gain that rests on one laboratory's series, with only 5 of 14 large calculated changes measured at half their size or more. One more measured contact gave no result, as its relaxation didn't settle. A later comparison, with one spectrum each of MoSSe, WSSe, PtTe₂, phosphorene, arsenene and PbI₂ (such as that of Sakano et al.), was worse: their hole barriers were 0.38 eV off (0.73 for phosphorene), and a change of channel 0.41 eV, against 0.73 for predicting none. Beyond those, only the dichalcogenides of Mo and W, PtSe₂, InSe and GaSe were compared. The other properties, the metallic compounds and most of the other contacts weren't.", "properties": {"electron barrier": {"bar": "missed, with an error of 0.23 eV in a change of contact in spectra, against 0.20 for predicting no change, though it met the bar in devices and, over all the spectra, for a change of channel", "least_change_taken_as_resolved": "0.45 eV"}, "hole barrier": {"bar": "missed, with an error of 0.23 eV in a change of contact in spectra, against 0.20 for predicting no change, though it met the bar in devices and, over all the spectra, for a change of channel", "least_change_taken_as_resolved": "0.45 eV"}}, "failed": {"a barrier's change between two contacts, against spectra": "an error in a change of 0.23 eV, against a bar of 0.40 and 0.20 for predicting no change, though it beat that against devices"}}, "limits": "This is an ideal, clean and static contact to an undoped sheet, unlike a metal that is evaporated straight onto one. The free sheet's edges are moved rigidly, which leaves out the contact's screening of the gap and the mixing of their states. Barriers read from transistors can be far lower. Only pure Fe, Co and Ni have spin, and no charge density wave is looked for. The sheet can shift one thin slab's work function by up to about 0.3 eV.", "caution": "Some of these results are doubtful; see the notes after them.", "definitions": "The electron barrier is the sheet's conduction edge less the Fermi level, and the hole barrier the Fermi level less its valence edge. The spacing is between the two facing planes of atoms. The work of separation parts the two without letting either relax.", "free_sheet": {"structure": "2H", "lattice_A": [3.299, 3.299], "ionisation_energy_eV": 5.229, "electron_affinity_eV": 3.48}, "values": {"electron_barrier_eV": 0.873, "hole_barrier_eV": 0.877, "work_function_of_slab_underside_eV": 4.442, "vacuum_level_change_on_adding_sheet_eV": -0.131, "rigid_work_of_separation_J_per_m2": 1.452, "spacing_between_outer_planes_A": 2.272}, "cells": [{"contact_thickness": "6 planes", "contact_strains": [0.032, -0.0229], "area_A2": 160.21, "weight": 0.5, "values": {"electron_barrier_eV": 0.876, "hole_barrier_eV": 0.873, "work_function_of_slab_underside_eV": 4.512, "vacuum_level_change_on_adding_sheet_eV": -0.196, "rigid_work_of_separation_J_per_m2": 1.44, "spacing_between_outer_planes_A": 2.272}, "largest_force_eV_per_A": 0.029, "structure_from_learned_potential": {"cell_A": [[-1.649, 8.57, 0.0], [-18.143, -2.857, 0.0], [0.0, 0.0, 26.268]], "symbols": ["W", "Se", "Se", "W", "Se", "Se", "W", "Se", "Se", "W", "Se", "Se", "W", "Se", "Se", "W", "Se", "Se", "W", "Se", "Se", "W", "Se", "Se", "W", "Se", "Se", "W", "Se", "Se", "W", "Se", "Se", "W", "Se", "Se", "W", "Se", "Se", "W", "Se", "Se", "W", "Se", "Se", "W", "Se", "Se", "W", "Se", "Se", "Ru", "Ru", "Ru", "Ru", "Ru", "Ru", "Ru", "Ru", "Ru", "Ru", "Ru", "Ru", "Ru", "Ru", "Ru", "Ru", "Ru", "Ru", "Ru", "Ru", "Ru", "Ru", "Ru", "Ru", "Ru", "Ru", "Ru", "Ru", "Ru", "Ru", "Ru", "Ru", "Ru", "Ru", "Ru", "Ru", "Ru", "Ru", "Ru", "Ru", "Ru", "Ru", "Ru", "Ru", "Ru", "Ru", "Ru", "Ru", "Ru", "Ru", "Ru", "Ru", "Ru", "Ru", "Ru", "Ru", "Ru", "Ru", "Ru", "Ru", "Ru", "Ru", "Ru", "Ru", "Ru", "Ru", "Ru", "Ru", "Ru", "Ru", "Ru", "Ru", "Ru", "Ru", "Ru", "Ru", "Ru", "Ru", "Ru", "Ru", "Ru", "Ru", "Ru", "Ru", "Ru", "Ru", "Ru", "Ru", "Ru", "Ru", "Ru", "Ru", "Ru", "Ru", "Ru", "Ru"], "positions_A": [[-24.703, 4.413, 17.584], [-24.71, 6.318, 19.246], [-24.683, 6.283, 15.841], [-26.332, 7.25, 17.561], [-26.351, 9.153, 19.242], [-26.288, 9.179, 15.889], [-21.431, 4.482, 17.593], [-21.42, 6.389, 19.246], [-21.39, 6.404, 15.864], [-23.08, 7.295, 17.575], [-23.075, 9.191, 19.268], [-23.07, 9.196, 15.915], [-24.702, 10.154, 17.6], [-24.712, 12.064, 19.266], [-24.682, 12.066, 15.914], [-18.165, 4.486, 17.568], [-18.13, 6.386, 19.236], [-18.184, 6.383, 15.877], [-19.779, 7.357, 17.572], [-19.762, 9.25, 19.252], [-19.81, 9.273, 15.899], [-21.446, 10.173, 17.605], [-21.436, 12.094, 19.26], [-21.479, 12.066, 15.906], [-14.804, 4.45, 17.545], [-14.817, 6.356, 19.21], [-14.841, 6.366, 15.906], [-16.494, 7.324, 17.56], [-16.464, 9.234, 19.197], [-16.528, 9.247, 15.816], [-18.137, 10.198, 17.552], [-18.123, 12.103, 19.216], [-18.156, 12.121, 15.913], [-11.505, 4.4, 17.525], [-11.492, 6.303, 19.184], [-11.51, 6.319, 15.814], [-13.152, 7.274, 17.538], [-13.167, 9.179, 19.202], [-13.144, 9.177, 15.894], [-14.814, 10.155, 17.517], [-14.799, 12.043, 19.193], [-14.852, 12.057, 15.798], [-8.186, 4.392, 17.563], [-8.211, 6.294, 19.234], [-8.151, 6.267, 15.877], [-9.825, 7.244, 17.53], [-9.839, 9.138, 19.218], [-9.825, 9.157, 15.864], [-11.48, 10.103, 17.562], [-11.51, 12.018, 19.213], [-11.478, 11.996, 15.901], [-14.399, 2.168, 13.557], [-9.917, 2.857, 13.519], [-5.393, 3.575, 13.559], [-0.778, 4.22, 13.544], [-13.623, -2.192, 13.513], [-9.112, -1.364, 13.543], [-4.484, -0.72, 13.561], [0.033, -0.001, 13.53], [-16.331, 4.048, 13.519], [-11.868, 4.747, 13.582], [-7.323, 5.543, 13.54], [-2.692, 6.186, 13.556], [-15.489, -0.296, 13.54], [-10.979, 0.541, 13.509], [-6.49, 1.188, 13.562], [-1.945, 1.895, 13.549], [-16.689, 1.771, 12.284], [-12.184, 2.527, 12.247], [-7.64, 3.243, 12.284], [-3.099, 3.922, 12.277], [-15.889, -2.503, 12.238], [-11.353, -1.777, 12.279], [-6.822, -1.056, 12.27], [-2.258, -0.363, 12.274], [-18.603, 3.661, 12.281], [-14.074, 4.389, 12.243], [-9.564, 5.134, 12.289], [-5.002, 5.835, 12.28], [-17.778, -0.609, 12.27], [-13.246, 0.118, 12.282], [-8.71, 0.842, 12.238], [-4.195, 1.549, 12.278], [-18.968, 1.428, 10.918], [-14.432, 2.143, 10.918], [-9.896, 2.857, 10.918], [-5.36, 3.571, 10.918], [-18.143, -2.857, 10.918], [-13.607, -2.143, 10.918], [-9.072, -1.428, 10.918], [-4.536, -0.714, 10.918], [-2.749, 6.19, 10.918], [-16.356, 4.047, 10.918], [-11.821, 4.761, 10.918], [-7.285, 5.476, 10.918], [-1.924, 1.904, 10.918], [-15.532, -0.238, 10.918], [-10.996, 0.476, 10.918], [-6.46, 1.19, 10.918], [-3.093, 3.928, 9.577], [-16.7, 1.786, 9.577], [-12.164, 2.5, 9.577], [-7.628, 3.214, 9.577], [-2.268, -0.357, 9.577], [-15.875, -2.5, 9.577], [-11.34, -1.786, 9.577], [-6.804, -1.071, 9.577], [-5.017, 5.833, 9.577], [-18.624, 3.69, 9.577], [-14.088, 4.404, 9.577], [-9.553, 5.118, 9.577], [-4.192, 1.547, 9.577], [-17.8, -0.595, 9.577], [-13.264, 0.119, 9.577], [-8.728, 0.833, 9.577], [-5.36, 3.571, 8.21], [-18.968, 1.428, 8.21], [-14.432, 2.143, 8.21], [-9.896, 2.857, 8.21], [-4.536, -0.714, 8.21], [-18.143, -2.857, 8.21], [-13.607, -2.143, 8.21], [-9.072, -1.428, 8.21], [-7.285, 5.476, 8.21], [-2.749, 6.19, 8.21], [-16.356, 4.047, 8.21], [-11.821, 4.761, 8.21], [-6.46, 1.19, 8.21], [-1.924, 1.904, 8.21], [-15.532, -0.238, 8.21], [-10.996, 0.476, 8.21], [-7.628, 3.214, 7.0], [-3.093, 3.928, 7.0], [-16.7, 1.786, 7.0], [-12.164, 2.5, 7.0], [-6.804, -1.071, 7.0], [-2.268, -0.357, 7.0], [-15.875, -2.5, 7.0], [-11.34, -1.786, 7.0], [-9.553, 5.118, 7.0], [-5.017, 5.833, 7.0], [-18.624, 3.69, 7.0], [-14.088, 4.404, 7.0], [-8.728, 0.833, 7.0], [-4.192, 1.547, 7.0], [-17.8, -0.595, 7.0], [-13.264, 0.119, 7.0]]}, "structure_after_dft": {"cell_A": [[-1.649, 8.57, 0.0], [-18.143, -2.857, 0.0], [0.0, 0.0, 26.268]], "symbols": ["W", "Se", "Se", "W", "Se", "Se", "W", "Se", "Se", "W", "Se", "Se", "W", "Se", "Se", "W", "Se", "Se", "W", "Se", "Se", "W", "Se", "Se", "W", "Se", "Se", "W", "Se", "Se", "W", "Se", "Se", "W", "Se", "Se", "W", "Se", "Se", "W", "Se", "Se", "W", "Se", "Se", "W", "Se", "Se", "W", "Se", "Se", "Ru", "Ru", "Ru", "Ru", "Ru", "Ru", "Ru", "Ru", "Ru", "Ru", "Ru", "Ru", "Ru", "Ru", "Ru", "Ru", "Ru", "Ru", "Ru", "Ru", "Ru", "Ru", "Ru", "Ru", "Ru", "Ru", "Ru", "Ru", "Ru", "Ru", "Ru", "Ru", "Ru", "Ru", "Ru", "Ru", "Ru", "Ru", "Ru", "Ru", "Ru", "Ru", "Ru", "Ru", "Ru", "Ru", "Ru", "Ru", "Ru", "Ru", "Ru", "Ru", "Ru", "Ru", "Ru", "Ru", "Ru", "Ru", "Ru", "Ru", "Ru", "Ru", "Ru", "Ru", "Ru", "Ru", "Ru", "Ru", "Ru", "Ru", "Ru", "Ru", "Ru", "Ru", "Ru", "Ru", "Ru", "Ru", "Ru", "Ru", "Ru", "Ru", "Ru", "Ru", "Ru", "Ru", "Ru", "Ru", "Ru", "Ru", "Ru", "Ru", "Ru", "Ru", "Ru", "Ru"], "positions_A": [[-24.69, 4.406, 17.565], [-24.712, 6.319, 19.217], [-24.698, 6.298, 15.844], [-26.348, 7.252, 17.55], [-26.343, 9.167, 19.215], [-26.295, 9.196, 15.869], [-21.45, 4.478, 17.566], [-21.421, 6.384, 19.218], [-21.396, 6.398, 15.846], [-23.082, 7.301, 17.554], [-23.091, 9.189, 19.251], [-23.078, 9.191, 15.854], [-24.692, 10.175, 17.573], [-24.709, 12.064, 19.248], [-24.686, 12.078, 15.846], [-18.169, 4.496, 17.555], [-18.134, 6.386, 19.217], [-18.209, 6.363, 15.818], [-19.776, 7.348, 17.551], [-19.773, 9.246, 19.222], [-19.82, 9.277, 15.887], [-21.473, 10.151, 17.587], [-21.445, 12.085, 19.222], [-21.478, 12.059, 15.883], [-14.802, 4.442, 17.524], [-14.836, 6.356, 19.169], [-14.84, 6.356, 15.871], [-16.518, 7.309, 17.515], [-16.461, 9.22, 19.156], [-16.532, 9.25, 15.789], [-18.139, 10.192, 17.534], [-18.128, 12.099, 19.19], [-18.166, 12.122, 15.9], [-11.511, 4.389, 17.489], [-11.492, 6.297, 19.146], [-11.506, 6.313, 15.788], [-13.155, 7.264, 17.513], [-13.179, 9.177, 19.164], [-13.137, 9.166, 15.865], [-14.816, 10.162, 17.481], [-14.804, 12.038, 19.162], [-14.861, 12.059, 15.736], [-8.19, 4.394, 17.554], [-8.218, 6.304, 19.205], [-8.148, 6.262, 15.868], [-9.826, 7.261, 17.5], [-9.844, 9.135, 19.207], [-9.815, 9.166, 15.812], [-11.468, 10.086, 17.542], [-11.523, 12.011, 19.183], [-11.459, 11.981, 15.886], [-14.38, 2.191, 13.588], [-9.903, 2.952, 13.54], [-5.338, 3.548, 13.592], [-0.718, 4.198, 13.571], [-13.601, -2.178, 13.525], [-9.098, -1.316, 13.569], [-4.385, -0.725, 13.622], [0.082, 0.042, 13.559], [-16.373, 3.954, 13.541], [-11.904, 4.716, 13.619], [-7.365, 5.566, 13.567], [-2.753, 6.209, 13.587], [-15.541, -0.349, 13.576], [-11.013, 0.53, 13.521], [-6.535, 1.158, 13.581], [-2.051, 1.9, 13.61], [-16.694, 1.752, 12.251], [-12.189, 2.519, 12.232], [-7.631, 3.262, 12.294], [-3.101, 3.887, 12.269], [-15.889, -2.521, 12.229], [-11.36, -1.782, 12.27], [-6.82, -1.062, 12.269], [-2.245, -0.34, 12.27], [-18.624, 3.647, 12.284], [-14.078, 4.4, 12.24], [-9.552, 5.149, 12.255], [-4.994, 5.858, 12.267], [-17.793, -0.595, 12.264], [-13.246, 0.122, 12.27], [-8.71, 0.861, 12.229], [-4.204, 1.513, 12.268], [-18.968, 1.428, 10.933], [-14.432, 2.143, 10.933], [-9.896, 2.857, 10.933], [-5.36, 3.571, 10.933], [-18.143, -2.857, 10.933], [-13.607, -2.143, 10.933], [-9.072, -1.428, 10.933], [-4.536, -0.714, 10.933], [-2.749, 6.19, 10.933], [-16.356, 4.047, 10.933], [-11.821, 4.761, 10.933], [-7.285, 5.476, 10.933], [-1.924, 1.904, 10.933], [-15.532, -0.238, 10.933], [-10.996, 0.476, 10.933], [-6.46, 1.19, 10.933], [-3.093, 3.928, 9.593], [-16.7, 1.786, 9.593], [-12.164, 2.5, 9.593], [-7.628, 3.214, 9.593], [-2.268, -0.357, 9.593], [-15.875, -2.5, 9.593], [-11.34, -1.786, 9.593], [-6.804, -1.071, 9.593], [-5.017, 5.833, 9.593], [-18.624, 3.69, 9.593], [-14.088, 4.404, 9.593], [-9.553, 5.118, 9.593], [-4.192, 1.547, 9.593], [-17.8, -0.595, 9.593], [-13.264, 0.119, 9.593], [-8.728, 0.833, 9.593], [-5.36, 3.571, 8.219], [-18.968, 1.428, 8.219], [-14.432, 2.143, 8.219], [-9.896, 2.857, 8.219], [-4.536, -0.714, 8.219], [-18.143, -2.857, 8.219], [-13.607, -2.143, 8.219], [-9.072, -1.428, 8.219], [-7.285, 5.476, 8.219], [-2.749, 6.19, 8.219], [-16.356, 4.047, 8.219], [-11.821, 4.761, 8.219], [-6.46, 1.19, 8.219], [-1.924, 1.904, 8.219], [-15.532, -0.238, 8.219], [-10.996, 0.476, 8.219], [-7.628, 3.214, 6.997], [-3.093, 3.928, 6.997], [-16.7, 1.786, 6.997], [-12.164, 2.5, 6.997], [-6.804, -1.071, 6.997], [-2.268, -0.357, 6.997], [-15.875, -2.5, 6.997], [-11.34, -1.786, 6.997], [-9.553, 5.118, 6.997], [-5.017, 5.833, 6.997], [-18.624, 3.69, 6.997], [-14.088, 4.404, 6.997], [-8.728, 0.833, 6.997], [-4.192, 1.547, 6.997], [-17.8, -0.595, 6.997], [-13.264, 0.119, 6.997]]}}, {"contact_thickness": "7 planes", "contact_strains": [0.032, -0.0229], "area_A2": 160.21, "weight": 0.5, "values": {"electron_barrier_eV": 0.869, "hole_barrier_eV": 0.88, "work_function_of_slab_underside_eV": 4.372, "vacuum_level_change_on_adding_sheet_eV": -0.065, "rigid_work_of_separation_J_per_m2": 1.464, "spacing_between_outer_planes_A": 2.272}, "largest_force_eV_per_A": 0.029, "structure_from_learned_potential": {"cell_A": [[-1.649, 8.57, 0.0], [-18.143, -2.857, 0.0], [0.0, 0.0, 27.626]], "symbols": ["W", "Se", "Se", "W", "Se", "Se", "W", "Se", "Se", "W", "Se", "Se", "W", "Se", "Se", "W", "Se", "Se", "W", "Se", "Se", "W", "Se", "Se", "W", "Se", "Se", "W", "Se", "Se", "W", "Se", "Se", "W", "Se", "Se", "W", "Se", "Se", "W", "Se", "Se", "W", "Se", "Se", "W", "Se", "Se", "W", "Se", "Se", "Ru", "Ru", "Ru", "Ru", "Ru", "Ru", "Ru", "Ru", "Ru", "Ru", "Ru", "Ru", "Ru", "Ru", "Ru", "Ru", "Ru", "Ru", "Ru", "Ru", "Ru", "Ru", "Ru", "Ru", "Ru", "Ru", "Ru", "Ru", "Ru", "Ru", "Ru", "Ru", "Ru", "Ru", "Ru", "Ru", "Ru", "Ru", "Ru", "Ru", "Ru", "Ru", "Ru", "Ru", "Ru", "Ru", "Ru", "Ru", "Ru", "Ru", "Ru", "Ru", "Ru", "Ru", "Ru", "Ru", "Ru", "Ru", "Ru", "Ru", "Ru", "Ru", "Ru", "Ru", "Ru", "Ru", "Ru", "Ru", "Ru", "Ru", "Ru", "Ru", "Ru", "Ru", "Ru", "Ru", "Ru", "Ru", "Ru", "Ru", "Ru", "Ru", "Ru", "Ru", "Ru", "Ru", "Ru", "Ru", "Ru", "Ru", "Ru", "Ru", "Ru", "Ru", "Ru", "Ru", "Ru", "Ru", "Ru", "Ru", "Ru", "Ru", "Ru", "Ru", "Ru", "Ru", "Ru", "Ru", "Ru", "Ru", "Ru", "Ru"], "positions_A": [[-27.161, 5.817, 18.917], [-27.188, 7.719, 20.59], [-27.123, 7.692, 17.232], [-28.799, 8.669, 18.884], [-28.816, 10.562, 20.573], [-28.799, 10.583, 17.219], [-23.885, 5.869, 18.958], [-23.894, 7.779, 20.624], [-23.867, 7.782, 17.272], [-25.536, 8.696, 18.942], [-25.543, 10.602, 20.604], [-25.515, 10.565, 17.198], [-27.163, 11.534, 18.918], [-27.184, 13.436, 20.599], [-27.118, 13.462, 17.244], [-20.631, 5.889, 18.96], [-20.619, 7.81, 20.614], [-20.667, 7.781, 17.259], [-22.265, 8.769, 18.948], [-22.252, 10.676, 20.602], [-22.227, 10.693, 17.221], [-23.915, 11.581, 18.932], [-23.907, 13.477, 20.626], [-23.905, 13.481, 17.272], [-17.322, 5.914, 18.901], [-17.307, 7.819, 20.565], [-17.342, 7.838, 17.262], [-19.0, 8.771, 18.919], [-18.963, 10.672, 20.587], [-19.023, 10.668, 17.226], [-20.612, 11.644, 18.925], [-20.594, 13.538, 20.605], [-20.646, 13.561, 17.252], [-13.997, 5.868, 18.865], [-13.984, 7.756, 20.542], [-14.039, 7.77, 17.143], [-15.636, 8.734, 18.893], [-15.651, 10.64, 20.559], [-15.674, 10.651, 17.255], [-17.329, 11.607, 18.908], [-17.297, 13.519, 20.545], [-17.363, 13.532, 17.165], [-10.664, 5.815, 18.916], [-10.696, 7.73, 20.565], [-10.659, 7.706, 17.254], [-12.338, 8.682, 18.874], [-12.326, 10.584, 20.534], [-12.341, 10.604, 17.164], [-13.984, 11.558, 18.888], [-14.002, 13.461, 20.553], [-13.974, 13.461, 17.244], [-14.441, 2.095, 14.866], [-9.936, 2.92, 14.899], [-5.303, 3.571, 14.92], [-0.782, 4.287, 14.889], [-13.567, -2.115, 14.916], [-9.085, -1.422, 14.874], [-4.571, -0.708, 14.915], [0.054, -0.07, 14.9], [-16.316, 3.991, 14.894], [-11.813, 4.825, 14.863], [-7.319, 5.47, 14.92], [-2.773, 6.172, 14.907], [-15.515, -0.243, 14.872], [-11.051, 0.462, 14.941], [-6.508, 1.263, 14.899], [-1.864, 1.9, 14.911], [-16.71, 1.782, 13.586], [-12.174, 2.507, 13.626], [-7.644, 3.23, 13.617], [-3.079, 3.922, 13.62], [-15.862, -2.515, 13.629], [-11.355, -1.757, 13.596], [-6.812, -1.042, 13.631], [-2.271, -0.363, 13.625], [-18.604, 3.676, 13.616], [-14.073, 4.404, 13.628], [-9.537, 5.127, 13.587], [-5.021, 5.834, 13.625], [-17.78, -0.625, 13.628], [-13.252, 0.104, 13.592], [-8.74, 0.849, 13.636], [-4.18, 1.55, 13.628], [-18.968, 1.428, 12.282], [-14.432, 2.143, 12.282], [-9.896, 2.857, 12.282], [-5.36, 3.571, 12.282], [-18.143, -2.857, 12.282], [-13.607, -2.143, 12.282], [-9.072, -1.428, 12.282], [-4.536, -0.714, 12.282], [-2.749, 6.19, 12.282], [-16.356, 4.047, 12.282], [-11.821, 4.761, 12.282], [-7.285, 5.476, 12.282], [-1.924, 1.904, 12.282], [-15.532, -0.238, 12.282], [-10.996, 0.476, 12.282], [-6.46, 1.19, 12.282], [-3.093, 3.928, 10.934], [-16.7, 1.786, 10.934], [-12.164, 2.5, 10.934], [-7.628, 3.214, 10.934], [-2.268, -0.357, 10.934], [-15.875, -2.5, 10.934], [-11.34, -1.786, 10.934], [-6.804, -1.071, 10.934], [-5.017, 5.833, 10.934], [-18.624, 3.69, 10.934], [-14.088, 4.404, 10.934], [-9.553, 5.118, 10.934], [-4.192, 1.547, 10.934], [-17.8, -0.595, 10.934], [-13.264, 0.119, 10.934], [-8.728, 0.833, 10.934], [-5.36, 3.571, 9.558], [-18.968, 1.428, 9.558], [-14.432, 2.143, 9.558], [-9.896, 2.857, 9.558], [-4.536, -0.714, 9.558], [-18.143, -2.857, 9.558], [-13.607, -2.143, 9.558], [-9.072, -1.428, 9.558], [-7.285, 5.476, 9.558], [-2.749, 6.19, 9.558], [-16.356, 4.047, 9.558], [-11.821, 4.761, 9.558], [-6.46, 1.19, 9.558], [-1.924, 1.904, 9.558], [-15.532, -0.238, 9.558], [-10.996, 0.476, 9.558], [-7.628, 3.214, 8.225], [-3.093, 3.928, 8.225], [-16.7, 1.786, 8.225], [-12.164, 2.5, 8.225], [-6.804, -1.071, 8.225], [-2.268, -0.357, 8.225], [-15.875, -2.5, 8.225], [-11.34, -1.786, 8.225], [-9.553, 5.118, 8.225], [-5.017, 5.833, 8.225], [-18.624, 3.69, 8.225], [-14.088, 4.404, 8.225], [-8.728, 0.833, 8.225], [-4.192, 1.547, 8.225], [-17.8, -0.595, 8.225], [-13.264, 0.119, 8.225], [-9.896, 2.857, 7.0], [-5.36, 3.571, 7.0], [-18.968, 1.428, 7.0], [-14.432, 2.143, 7.0], [-9.072, -1.428, 7.0], [-4.536, -0.714, 7.0], [-18.143, -2.857, 7.0], [-13.607, -2.143, 7.0], [-11.821, 4.761, 7.0], [-7.285, 5.476, 7.0], [-2.749, 6.19, 7.0], [-16.356, 4.047, 7.0], [-10.996, 0.476, 7.0], [-6.46, 1.19, 7.0], [-1.924, 1.904, 7.0], [-15.532, -0.238, 7.0]]}, "structure_after_dft": {"cell_A": [[-1.649, 8.57, 0.0], [-18.143, -2.857, 0.0], [0.0, 0.0, 27.626]], "symbols": ["W", "Se", "Se", "W", "Se", "Se", "W", "Se", "Se", "W", "Se", "Se", "W", "Se", "Se", "W", "Se", "Se", "W", "Se", "Se", "W", "Se", "Se", "W", "Se", "Se", "W", "Se", "Se", "W", "Se", "Se", "W", "Se", "Se", "W", "Se", "Se", "W", "Se", "Se", "W", "Se", "Se", "W", "Se", "Se", "W", "Se", "Se", "Ru", "Ru", "Ru", "Ru", "Ru", "Ru", "Ru", "Ru", "Ru", "Ru", "Ru", "Ru", "Ru", "Ru", "Ru", "Ru", "Ru", "Ru", "Ru", "Ru", "Ru", "Ru", "Ru", "Ru", "Ru", "Ru", "Ru", "Ru", "Ru", "Ru", "Ru", "Ru", "Ru", "Ru", "Ru", "Ru", "Ru", "Ru", "Ru", "Ru", "Ru", "Ru", "Ru", "Ru", "Ru", "Ru", "Ru", "Ru", "Ru", "Ru", "Ru", "Ru", "Ru", "Ru", "Ru", "Ru", "Ru", "Ru", "Ru", "Ru", "Ru", "Ru", "Ru", "Ru", "Ru", "Ru", "Ru", "Ru", "Ru", "Ru", "Ru", "Ru", "Ru", "Ru", "Ru", "Ru", "Ru", "Ru", "Ru", "Ru", "Ru", "Ru", "Ru", "Ru", "Ru", "Ru", "Ru", "Ru", "Ru", "Ru", "Ru", "Ru", "Ru", "Ru", "Ru", "Ru", "Ru", "Ru", "Ru", "Ru", "Ru", "Ru", "Ru", "Ru", "Ru", "Ru", "Ru", "Ru", "Ru", "Ru", "Ru", "Ru"], "positions_A": [[-27.164, 5.82, 18.908], [-27.196, 7.732, 20.557], [-27.122, 7.688, 17.222], [-28.806, 8.685, 18.854], [-28.82, 10.563, 20.557], [-28.791, 10.593, 17.166], [-23.88, 5.888, 18.929], [-23.896, 7.779, 20.602], [-23.869, 7.793, 17.201], [-25.525, 8.693, 18.918], [-25.548, 10.604, 20.573], [-25.531, 10.582, 17.195], [-27.179, 11.541, 18.904], [-27.178, 13.452, 20.572], [-27.126, 13.483, 17.222], [-20.657, 5.867, 18.942], [-20.632, 7.799, 20.579], [-20.668, 7.771, 17.237], [-22.283, 8.765, 18.922], [-22.255, 10.67, 20.576], [-22.234, 10.684, 17.201], [-23.918, 11.583, 18.911], [-23.926, 13.474, 20.605], [-23.913, 13.475, 17.212], [-17.323, 5.905, 18.886], [-17.316, 7.813, 20.542], [-17.35, 7.836, 17.254], [-19.009, 8.777, 18.906], [-18.968, 10.67, 20.566], [-19.048, 10.646, 17.171], [-20.614, 11.632, 18.905], [-20.607, 13.531, 20.575], [-20.657, 13.562, 17.24], [-14.004, 5.871, 18.833], [-13.987, 7.752, 20.511], [-14.047, 7.772, 17.095], [-15.639, 8.728, 18.878], [-15.672, 10.642, 20.52], [-15.676, 10.64, 17.224], [-17.351, 11.597, 18.865], [-17.297, 13.504, 20.51], [-17.369, 13.537, 17.137], [-10.652, 5.801, 18.893], [-10.708, 7.725, 20.534], [-10.642, 7.697, 17.238], [-12.342, 8.678, 18.84], [-12.327, 10.582, 20.5], [-12.339, 10.6, 17.136], [-13.987, 11.547, 18.866], [-14.012, 13.462, 20.516], [-13.969, 13.45, 17.219], [-14.412, 2.109, 14.878], [-9.931, 2.97, 14.927], [-5.216, 3.566, 14.975], [-0.741, 4.33, 14.91], [-13.554, -2.091, 14.942], [-9.066, -1.331, 14.895], [-4.524, -0.739, 14.945], [0.111, -0.083, 14.923], [-16.364, 3.94, 14.93], [-11.852, 4.81, 14.876], [-7.359, 5.436, 14.934], [-2.866, 6.184, 14.96], [-15.557, -0.332, 14.897], [-11.08, 0.429, 14.969], [-6.548, 1.279, 14.921], [-1.915, 1.922, 14.938], [-16.708, 1.764, 13.583], [-12.176, 2.501, 13.616], [-7.643, 3.222, 13.62], [-3.069, 3.942, 13.622], [-15.862, -2.538, 13.604], [-11.359, -1.77, 13.584], [-6.804, -1.032, 13.635], [-2.274, -0.392, 13.624], [-18.62, 3.694, 13.612], [-14.081, 4.411, 13.615], [-9.542, 5.145, 13.588], [-5.028, 5.804, 13.621], [-17.8, -0.627, 13.624], [-13.255, 0.117, 13.591], [-8.732, 0.87, 13.608], [-4.174, 1.57, 13.624], [-18.968, 1.428, 12.285], [-14.432, 2.143, 12.285], [-9.896, 2.857, 12.285], [-5.36, 3.571, 12.285], [-18.143, -2.857, 12.285], [-13.607, -2.143, 12.285], [-9.072, -1.428, 12.285], [-4.536, -0.714, 12.285], [-2.749, 6.19, 12.285], [-16.356, 4.047, 12.285], [-11.821, 4.761, 12.285], [-7.285, 5.476, 12.285], [-1.924, 1.904, 12.285], [-15.532, -0.238, 12.285], [-10.996, 0.476, 12.285], [-6.46, 1.19, 12.285], [-3.093, 3.928, 10.946], [-16.7, 1.786, 10.946], [-12.164, 2.5, 10.946], [-7.628, 3.214, 10.946], [-2.268, -0.357, 10.946], [-15.875, -2.5, 10.946], [-11.34, -1.786, 10.946], [-6.804, -1.071, 10.946], [-5.017, 5.833, 10.946], [-18.624, 3.69, 10.946], [-14.088, 4.404, 10.946], [-9.553, 5.118, 10.946], [-4.192, 1.547, 10.946], [-17.8, -0.595, 10.946], [-13.264, 0.119, 10.946], [-8.728, 0.833, 10.946], [-5.36, 3.571, 9.575], [-18.968, 1.428, 9.575], [-14.432, 2.143, 9.575], [-9.896, 2.857, 9.575], [-4.536, -0.714, 9.575], [-18.143, -2.857, 9.575], [-13.607, -2.143, 9.575], [-9.072, -1.428, 9.575], [-7.285, 5.476, 9.575], [-2.749, 6.19, 9.575], [-16.356, 4.047, 9.575], [-11.821, 4.761, 9.575], [-6.46, 1.19, 9.575], [-1.924, 1.904, 9.575], [-15.532, -0.238, 9.575], [-10.996, 0.476, 9.575], [-7.628, 3.214, 8.237], [-3.093, 3.928, 8.237], [-16.7, 1.786, 8.237], [-12.164, 2.5, 8.237], [-6.804, -1.071, 8.237], [-2.268, -0.357, 8.237], [-15.875, -2.5, 8.237], [-11.34, -1.786, 8.237], [-9.553, 5.118, 8.237], [-5.017, 5.833, 8.237], [-18.624, 3.69, 8.237], [-14.088, 4.404, 8.237], [-8.728, 0.833, 8.237], [-4.192, 1.547, 8.237], [-17.8, -0.595, 8.237], [-13.264, 0.119, 8.237], [-9.896, 2.857, 6.998], [-5.36, 3.571, 6.998], [-18.968, 1.428, 6.998], [-14.432, 2.143, 6.998], [-9.072, -1.428, 6.998], [-4.536, -0.714, 6.998], [-18.143, -2.857, 6.998], [-13.607, -2.143, 6.998], [-11.821, 4.761, 6.998], [-7.285, 5.476, 6.998], [-2.749, 6.19, 6.998], [-16.356, 4.047, 6.998], [-10.996, 0.476, 6.998], [-6.46, 1.19, 6.998], [-1.924, 1.904, 6.998], [-15.532, -0.238, 6.998]]}}], "notes_on_the_results": {"notes": ["the sheet is chemically bound, by over 1 J/m², so mixed states may lie in its gap, and the barriers only say where the free sheet's edges would lie"]}, "run_times": ["starting structure from the learned potential PET-MAD, 2 runs (147 to 163 atoms): 111 to 143 s each on 16 vCPUs (AMD EPYC).", "r²SCAN+rVV10 relaxation in our DFT code, 2 runs (147 to 163 atoms): 760 to 1,782 s each on 60 vCPUs (AMD EPYC).", "r²SCAN+rVV10 single point in our DFT code, 2 runs (147 to 163 atoms): 220 to 378 s each on 60 vCPUs (AMD EPYC).", "r²SCAN+rVV10 single points on the whole and its two parts in our DFT code, 2 runs (147 to 163 atoms): 353 to 475 s each on 60 vCPUs (AMD EPYC)."]}